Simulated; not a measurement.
{"formula": "Cs2MnSnCl6", "space_group": "Fm-3m", "property": "electric field gradients and quadrupole couplings", "method": {"name": "r²SCAN+U+rVV10 (U = 1.7 eV on Mn)", "program": "dft", "known_error": "In our tests on 74 crystals, none a known magnet or with a U, 83 quadrupole couplings lay typically 10% from the measured ones, but small ones can be far off, and in four salts with nearly degenerate d orbitals Fe's Mössbauer splittings were mostly 1.6 to 3 times too large."}, "notes": ["The gradients are for atoms at rest. Vzz is the tensor's principal value of largest size. A coupling is the size of eQVzz/h, for the isotope's tabulated quadrupole moment Q (Stone, IAEA, INDC(NDS)-0833, 2021).", "Spin–orbit coupling is left out, which can move the gradients at and beside Sn. In our tests it moved some heavy elements' by next to nothing, and Bi's in Bi₂Se₃ by over half.", "The gradients are those of the magnetic state, whose order, uneven filling of the orbitals or slight distortion can give a site a gradient or an asymmetry that the structure's symmetry forbids. Where it makes a site's atoms differ, the largest is given. An NQR line leaves out the hyperfine field of that order, which would split it.", "The remaining notes are on the crystal's structure and ground state.", "In our tests on five chlorides and bromides, the gap in r²SCAN with a U was up to 1.5 eV too narrow.", "r²SCAN+U+rVV10 can choose the wrong magnetic order, or give one to a crystal that really has none."], "values": {"sites": {"Cs": {"Vzz_1e21_V_per_m2": 0.0}, "Mn": {"Vzz_1e21_V_per_m2": 0.0}, "Sn": {"Vzz_1e21_V_per_m2": -0.186, "asymmetry": 0.0}, "Cl": {"Vzz_1e21_V_per_m2": 9.59, "asymmetry": 0.0, "Vzz_axis": "along ⟨100⟩ (along its bonds to Mn and Sn)", "isotope": "35Cl", "quadrupole_coupling_size_MHz": 18.9, "highest_NQR_line_MHz": 9.47}}}, "structure": {"cell": {"a": 10.604}, "sites": [["Cs", "8c", 0.25, 0.25, 0.25], ["Mn", "4a", 0, 0, 0], ["Sn", "4b", 0.5, 0.5, 0.5], ["Cl", "24e", 0.2379, 0, 0]], "relaxed_in": "r²SCAN+U+rVV10 (U = 1.7 eV on Mn)", "starting_structure": "a calculated one from the Open Quantum Materials Database"}, "ground_state": {"method": "r²SCAN+U+rVV10", "program": "dft", "energy_above_hull_meV_per_atom": 15, "magnetic_order": "antiferromagnetic"}, "notes_on_the_results": {"notes": ["Among the atoms of Cl, Vzz lies along 3 different directions.", "By Löwdin's projections, Cl's p orbital along the axis of Vzz holds 1.75 electrons, and the two across it 1.89 each on average. These counts move charge from anions to cations, so they compare only between sites with like neighbours, and to about 0.03 electron. In our tests an imbalance of under 0.2 electron followed the gradient poorly."]}, "run_times": {"this_property": ["r²SCAN+U+rVV10 single point with electric field gradients (20 atoms, 64 k-points, spin-polarised): 35 s on 16 vCPUs (Intel Xeon).", "r²SCAN+U+rVV10 single point (20 atoms, 64 k-points, spin-polarised): 39 s on 16 vCPUs (AMD EPYC).", "Together these used 20 vCPU-minutes."]}}